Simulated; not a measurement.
{"material": "amorphous SiO₂/largely crystalline HfO₂ with an oxide layer of Ag", "family": "dipole layers between amorphous silica and largely crystalline hafnia", "design": {"dopant": "Ag", "codopant": null, "share": 50}, "added_cations_1e14_per_cm2": {"Ag": 7.26}, "method": "Learned potentials made this structure. NEP89 quenched the two films, and PET-MAD relaxed them, and then, with every mass set to 25 u, melted the middle of the stack at 5000 K, held it at 3200 K for 4.5 ps, cooled it to 1400 K in 9 ps and then to 100 K, and relaxed it. r²SCAN at 500 eV (PAW, Γ point, dipole correction) then relaxed it for up to 12 steps, towards 0.12 eV/Å. Atoms tagged 0 stayed where the potentials put them, and those tagged 2 moved as one body. The undoped stacks' and crystalline oxides' values were calculated beforehand in the DFT code, with the same PAW files. A threshold shift is the vacuum step of a blank, which is the same stack with a layer of HfO₂, less this stack's.", "check_against_measurements": "This method missed its check: for six elements, differences between mean shifts were 0.32 V off, where 0.25 was allowed and predicting no change gives 0.44. That supports a large change's direction, and not its size. The other quantities are unchecked. No measured shift was compared for Ag.", "limits": "There is no silicon channel, gate metal or fixed charge, and the layer was put at the interface by hand. The potentials have no explicit long-range electrostatics. PET-MAD's energies favour large dipoles more than r²SCAN's do, so it probably exaggerates differences between layers. The slab's free faces can set its gap. The melt's height is fixed by an assumed volume for each oxide, which the added thickness mostly repeats.", "note": "This is one small glass. Its step scatters from glass to glass by 0.6 to 1.2 V, depending on the layer, so only the mean of many is a prediction. A state's shares are as the DFT code divides it among the atoms, and another division would give other shares.", "zero_of_the_shifts": "The blank only adds HfO₂ to HfO₂, which should shift nothing, yet its vacuum step lies 0.26 ± 0.05 V from that of the stack with no layer, for an unknown cause. So the zero of these shifts is unsure by about that much, and those from the blank were mostly more negative than the measured ones.", "threshold_shift_of_all_cells_V": {"mean": -0.943, "standard_error": 0.082, "cells": 121, "mean_from_the_stack_with_no_layer": -0.669}, "r2SCAN": {"vacuum_step_hafnia_less_silica_eV": -1.639, "slab_gap_eV": 2.419, "highest_filled_state_shares": {"O": 0.45, "Si": 0.02, "Hf": 0.01, "Ag": 0.53}, "lowest_empty_state_shares": {"O": 0.4, "Si": 0.03, "Hf": 0.03, "Ag": 0.53}, "threshold_shift_V": -0.19, "largest_force_left_eV_per_angstrom": 0.101, "dopants": {"Ag": {"effective_coordination_number": 2.49, "oxygen_bond_angstrom": 2.221, "share_of_its_oxygens_on_Si": 0.64, "share_of_its_oxygens_on_Hf": 0.5}}, "Si_O_Si_bridges": 43, "oxygens_on_one_Si": 10, "O_O_bonds": 0}, "structure_from_the_learned_potentials": {"cell_angstrom": [10.5, 10.5, 29.0], "elements": "O O Si O O Si O O O O Si Si O Si O O Si Si Si O Si O O O Si Si O O O O Si Si O O O O Si O O O O O Si O Si Si O Si O O O O Si O O O O O O O O Si O Si Si Si O O Si O O O O O Hf O O O O O O Hf Hf Hf Hf O Hf Hf O O O O O O O Hf O Hf O O O O O O Hf O Hf Hf O O Hf O Hf O O O O O Hf Hf Hf O O Hf O O O Hf O O O Hf Hf O O Hf O O O O Hf Hf O O O Ag O Ag Ag Ag Ag O O Ag Ag Ag", "tags": "100111001101111001110010100101000110100000010100001100010110011111110101211221212111122111112222212112211222112221221111111122221112212212112222111111111111", "positions_angstrom": [[7.493, 8.114, 12.464], [4.109, 6.675, 7.608], [1.584, 4.051, 8.131], [9.334, 9.862, 12.35], [6.121, 6.263, 11.404], [8.929, 8.464, 13.106], [2.352, 7.379, 5.854], [8.678, 5.124, 7.748], [3.435, 2.462, 10.155], [8.713, 3.485, 9.845], [1.629, 8.667, 6.575], [6.034, 7.485, 12.423], [3.923, 0.608, 17.755], [1.508, 9.278, 9.587], [7.701, 2.088, 12.011], [1.655, 8.47, 8.201], [7.398, 9.168, 8.664], [3.677, 9.445, 11.522], [9.331, 10.123, 10.759], [8.799, 8.713, 14.688], [3.836, 0.393, 6.433], [2.869, 3.189, 7.663], [8.889, 9.473, 19.821], [0.127, 3.354, 7.967], [4.883, 7.144, 15.299], [7.943, 5.652, 6.384], [7.91, 9.407, 5.564], [10.488, 9.209, 10.091], [6.96, 10.434, 7.744], [2.544, 8.611, 10.665], [5.672, 6.67, 8.027], [6.789, 10.482, 6.123], [5.194, 10.15, 5.883], [1.899, 0.359, 9.481], [5.286, 1.934, 13.306], [5.534, 3.272, 6.789], [5.271, 2.925, 14.703], [0.074, 8.82, 6.087], [6.182, 8.06, 8.723], [6.534, 6.389, 6.696], [7.602, 4.289, 5.512], [2.514, 9.981, 6.181], [3.943, 3.288, 6.433], [4.285, 0.102, 10.564], [9.007, 8.393, 6.29], [6.424, 2.892, 12.529], [3.984, 0.674, 8.038], [2.973, 6.073, 6.602], [8.116, 2.613, 7.414], [3.692, 1.853, 5.679], [9.941, 3.357, 12.19], [1.624, 4.292, 9.729], [9.042, 3.619, 8.262], [3.614, 4.779, 5.779], [7.008, 1.477, 5.478], [3.874, 5.067, 10.606], [8.846, 6.849, 5.737], [10.066, 7.344, 12.813], [6.536, 3.791, 13.956], [8.65, 8.45, 7.888], [5.913, 5.393, 8.995], [3.408, 0.984, 9.515], [9.644, 1.184, 10.54], [9.042, 2.565, 11.159], [2.795, 3.855, 10.765], [5.474, 5.096, 10.537], [5.61, 6.99, 13.872], [5.948, 3.707, 11.228], [7.038, 2.917, 6.248], [7.908, 9.684, 10.094], [1.665, 5.462, 7.353], [2.262, 3.731, 12.255], [0.478, 5.962, 23.515], [3.39, 6.526, 15.194], [10.474, 2.584, 17.562], [8.118, 7.703, 21.506], [5.398, 0.707, 21.701], [3.83, 2.546, 19.628], [8.162, 2.451, 23.461], [0.917, 3.984, 18.68], [0.473, 2.462, 23.52], [5.046, 9.342, 17.78], [2.696, 7.823, 19.464], [2.65, 0.542, 19.352], [5.358, 6.039, 18.242], [0.471, 9.464, 23.522], [6.87, 4.202, 23.088], [8.122, 7.608, 19.37], [1.573, 9.371, 19.265], [3.878, 3.67, 14.835], [4.161, 9.445, 19.814], [6.108, 4.095, 18.063], [8.118, 4.2, 21.503], [8.162, 9.448, 23.467], [5.397, 4.207, 21.698], [1.62, 7.713, 23.092], [0.148, 0.71, 21.704], [2.69, 4.374, 19.41], [2.868, 7.718, 21.506], [9.015, 4.276, 17.664], [9.262, 7.384, 17.792], [8.118, 0.699, 21.508], [5.397, 7.71, 21.7], [9.3, 2.489, 19.795], [5.385, 2.134, 18.099], [0.146, 7.712, 21.706], [4.282, 2.458, 21.987], [6.869, 7.703, 23.091], [1.528, 6.238, 19.316], [4.996, 8.735, 15.796], [1.618, 0.712, 23.096], [8.167, 5.947, 23.461], [9.533, 2.457, 21.99], [6.762, 2.32, 19.617], [5.721, 2.456, 23.515], [2.914, 9.464, 23.466], [3.531, 4.682, 17.591], [6.851, 5.91, 19.607], [7.799, 4.106, 19.384], [2.565, 4.807, 15.859], [10.428, 5.807, 18.125], [1.057, 3.208, 15.967], [4.046, 5.913, 19.892], [8.167, 0.805, 19.299], [2.869, 4.21, 21.502], [2.919, 5.962, 23.456], [2.916, 2.465, 23.464], [9.535, 5.956, 21.989], [0.949, 5.913, 16.394], [4.923, 8.532, 11.922], [9.308, 5.858, 19.903], [9.531, 9.459, 21.993], [6.867, 0.702, 23.093], [6.413, 8.011, 18.395], [5.725, 5.956, 23.512], [4.286, 5.959, 21.984], [3.882, 7.614, 17.886], [0.147, 4.207, 21.704], [5.792, 6.221, 16.285], [1.248, 1.419, 18.406], [1.623, 4.21, 23.09], [4.281, 9.46, 21.991], [5.72, 9.455, 23.519], [2.868, 0.716, 21.509], [5.689, 2.183, 16.057], [4.788, 10.382, 14.339], [8.974, 1.229, 17.482], [0.143, 3.107, 14.114], [7.68, 4.793, 15.846], [1.372, 8.491, 13.192], [10.257, 7.35, 15.442], [2.94, 10.025, 12.857], [6.456, 0.313, 18.189], [8.833, 10.268, 16.032], [0.47, 5.407, 12.293], [2.369, 1.653, 12.841]]}, "structure_after_r2SCAN": {"cell_angstrom": [10.5, 10.5, 29.0], "elements": "O O Si O O Si O O O O Si Si O Si O O Si Si Si O Si O O O Si Si O O O O Si Si O O O O Si O O O O O Si O Si Si O Si O O O O Si O O O O O O O O Si O Si Si Si O O Si O O O O O Hf O O O O O O Hf Hf Hf Hf O Hf Hf O O O O O O O Hf O Hf O O O O O O Hf O Hf Hf O O Hf O Hf O O O O O Hf Hf Hf O O Hf O O O Hf O O O Hf Hf O O Hf O O O O Hf Hf O O O Ag O Ag Ag Ag Ag O O Ag Ag Ag", "tags": "100111001101111001110010100101000110100000010100001100010110011111110101211221212111122111112222212112211222112221221111111122221112212212112222111111111111", "positions_angstrom": [[7.591, 7.984, 12.446], [4.109, 6.675, 7.608], [1.584, 4.051, 8.131], [9.351, 9.812, 12.366], [6.265, 6.087, 11.409], [9.041, 8.349, 13.047], [2.352, 7.379, 5.854], [8.678, 5.124, 7.748], [3.462, 2.415, 10.151], [8.756, 3.454, 9.848], [1.629, 8.667, 6.575], [6.139, 7.35, 12.366], [4.115, 0.303, 17.719], [1.542, 9.23, 9.614], [7.784, 1.983, 11.944], [1.655, 8.47, 8.201], [7.398, 9.168, 8.664], [3.79, 9.338, 11.488], [9.367, 10.073, 10.768], [8.951, 8.436, 14.651], [3.836, 0.393, 6.433], [2.869, 3.189, 7.663], [9.067, 9.158, 19.783], [0.127, 3.354, 7.967], [5.01, 6.884, 15.259], [7.943, 5.652, 6.384], [7.91, 9.407, 5.564], [10.529, 9.142, 10.133], [6.96, 10.434, 7.744], [2.616, 8.546, 10.646], [5.672, 6.67, 8.027], [6.789, 10.482, 6.123], [5.194, 10.15, 5.883], [1.935, 0.309, 9.536], [5.415, 1.694, 13.226], [5.534, 3.272, 6.789], [5.393, 2.66, 14.635], [0.074, 8.82, 6.087], [6.182, 8.06, 8.723], [6.534, 6.389, 6.696], [7.602, 4.289, 5.512], [2.514, 9.981, 6.181], [3.943, 3.288, 6.433], [4.345, 0.041, 10.551], [9.007, 8.393, 6.29], [6.481, 2.738, 12.449], [3.984, 0.674, 8.038], [2.973, 6.073, 6.602], [8.116, 2.613, 7.414], [3.692, 1.853, 5.679], [10.01, 3.266, 12.183], [1.662, 4.27, 9.735], [9.042, 3.619, 8.262], [3.614, 4.779, 5.779], [7.008, 1.477, 5.478], [3.924, 4.998, 10.651], [8.846, 6.849, 5.737], [10.218, 7.31, 12.655], [6.587, 3.606, 13.893], [8.65, 8.45, 7.888], [5.913, 5.393, 8.995], [3.44, 0.933, 9.532], [9.721, 1.121, 10.503], [9.122, 2.5, 11.124], [2.821, 3.801, 10.772], [5.521, 4.994, 10.524], [5.661, 6.853, 13.798], [5.97, 3.56, 11.164], [7.038, 2.917, 6.248], [7.936, 9.664, 10.094], [1.665, 5.462, 7.353], [2.306, 3.636, 12.268], [0.65, 5.64, 23.47], [3.534, 6.227, 15.181], [10.652, 2.277, 17.535], [8.291, 7.382, 21.461], [5.57, 0.386, 21.656], [4.032, 2.233, 19.597], [8.335, 2.13, 23.416], [1.084, 3.676, 18.666], [0.645, 2.14, 23.475], [5.239, 9.04, 17.745], [2.89, 7.505, 19.411], [2.844, 0.227, 19.3], [5.552, 5.735, 18.184], [0.643, 9.143, 23.476], [7.043, 3.881, 23.043], [8.309, 7.298, 19.313], [1.78, 9.055, 19.173], [3.959, 3.331, 14.755], [4.354, 9.12, 19.776], [6.313, 3.796, 18.0], [8.291, 3.879, 21.458], [8.335, 9.126, 23.422], [5.57, 3.886, 21.653], [1.793, 7.392, 23.047], [0.32, 0.388, 21.659], [2.87, 4.055, 19.356], [3.04, 7.397, 21.46], [9.202, 3.96, 17.623], [9.442, 7.07, 17.742], [8.29, 0.378, 21.463], [5.57, 7.389, 21.655], [9.475, 2.172, 19.754], [5.567, 1.84, 18.051], [0.318, 7.391, 21.66], [4.455, 2.137, 21.942], [7.041, 7.382, 23.046], [1.723, 5.925, 19.247], [5.121, 8.468, 15.775], [1.791, 0.391, 23.05], [8.34, 5.626, 23.416], [9.706, 2.135, 21.944], [6.943, 2.019, 19.566], [5.894, 2.134, 23.47], [3.086, 9.142, 23.42], [3.704, 4.342, 17.535], [7.038, 5.603, 19.552], [7.984, 3.801, 19.336], [2.718, 4.498, 15.813], [10.607, 5.496, 18.077], [1.21, 2.887, 15.927], [4.24, 5.589, 19.84], [8.34, 0.488, 19.256], [3.041, 3.889, 21.457], [3.091, 5.641, 23.411], [3.088, 2.144, 23.419], [9.708, 5.635, 21.944], [1.085, 5.582, 16.33], [5.051, 8.392, 11.792], [9.492, 5.547, 19.86], [9.704, 9.138, 21.948], [7.04, 0.381, 23.047], [6.609, 7.699, 18.327], [5.897, 5.635, 23.467], [4.458, 5.638, 21.938], [4.079, 7.294, 17.843], [0.32, 3.886, 21.659], [5.948, 5.944, 16.208], [1.454, 1.144, 18.392], [1.796, 3.888, 23.045], [4.454, 9.138, 21.946], [5.893, 9.134, 23.474], [3.041, 0.395, 21.464], [5.83, 1.928, 15.989], [5.12, 10.088, 14.263], [9.182, 0.894, 17.46], [0.28, 2.913, 14.063], [7.868, 4.612, 15.767], [1.515, 8.404, 13.192], [10.386, 6.935, 15.255], [3.138, 9.877, 12.881], [6.645, 0.017, 18.133], [9.057, 9.926, 16.029], [0.535, 5.306, 12.387], [2.574, 1.54, 12.861]]}, "run_times": ["melt and quench of 2 cells with the learned potential PET-MAD, 64 runs (156 atoms): 2,082 to 5,046 s each on 4 vCPUs (AMD EPYC, Intel Xeon).", "r²SCAN relaxation, 124 runs (156 atoms): 103 to 966 s each on 16 vCPUs (AMD EPYC, Intel Xeon).", "HSE06 single point, 4 runs (156 atoms): 426 to 676 s each on 16 vCPUs (AMD EPYC, Intel Xeon)."]}